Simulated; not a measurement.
{"formula": "BaSn3S4", "space_group": "Pm", "property": "Raman spectrum", "method": {"name": "harmonic modes at Γ, from force constants by displacements in r²SCAN+rVV10, and Born charges and Raman tensors by perturbation theory in r²SCAN, with Placzek's formula for a powder's areas at 532 nm and 300 K, off resonance", "program": "The DFT code, with our own scripts for the modes, their symmetries and their areas", "known_error": "In our tests on 40 insulators, half of 110 measured Raman lines were met within 1.4%, and nine in ten within 7%; the line of largest area was the one that is measured strongest in 8 of 10 crystals (whose spectra we took from memory), and no efficiency was set against a measured one."}, "notes": ["Strongest means of largest area. Widths aren't calculated, and a narrow line may stand taller.", "Only a few kinds of bond are examined in naming a mode's motion, so it may also stretch others.", "Stability away from Γ wasn't calculated.", "The values leave out spin–orbit coupling."], "caution": "Some of these results are doubtful; see the notes after them.", "structure": {"cell": {"a": 4.485, "b": 4.088, "c": 11.506, "beta": 91.36}, "sites": [["Ba", "1a", 0, 0, 0], ["Sn", "1a", 0.2114, 0, 0.5109], ["Sn", "1b", 0.5421, 0.5, 0.7192], ["Sn", "1b", 0.7378, 0.5, 0.2432], ["S", "1a", 0.3734, 0, 0.2508], ["S", "1a", 0.92, 0, 0.7242], ["S", "1b", 0.4952, 0.5, 0.9392], ["S", "1b", 0.8496, 0.5, 0.4585]], "relaxed_in": "r²SCAN+rVV10", "starting_structure": "a calculated one from the Materials Project"}, "values": {"lines_allowed_by_symmetry": 21, "strongest_line_cm-1": 183, "strongest_line_percent_of_area": 21, "strongest_line_efficiency_1e-9_per_cm_per_sr": 8700, "total_efficiency_1e-9_per_cm_per_sr": 42000, "lines": [{"frequency_cm-1": 49, "symmetry": "A′", "area_percent_of_strongest": null, "kinetic_energy_and_motion": "Ba 44%, Sn 38%, S 18%"}, {"frequency_cm-1": 50, "symmetry": "A″", "area_percent_of_strongest": 73, "kinetic_energy_and_motion": "Sn 54%, Ba 33%"}, {"frequency_cm-1": 53, "symmetry": "A′", "area_percent_of_strongest": 12, "kinetic_energy_and_motion": "Sn 73%, S 18%"}, {"frequency_cm-1": 56, "symmetry": "A″", "area_percent_of_strongest": 9, "kinetic_energy_and_motion": "Sn 83%"}, {"frequency_cm-1": 68, "symmetry": "A″", "area_percent_of_strongest": 65, "kinetic_energy_and_motion": "Sn 61%, Ba 28%"}, {"frequency_cm-1": 75, "symmetry": "A′", "area_percent_of_strongest": 12, "kinetic_energy_and_motion": "Sn 83%"}, {"frequency_cm-1": 79, "symmetry": "A′", "area_percent_of_strongest": 19, "kinetic_energy_and_motion": "Sn 71%, S 20%"}, {"frequency_cm-1": 97, "symmetry": "A′", "area_percent_of_strongest": 18, "kinetic_energy_and_motion": "Sn 77%, S 17%"}, {"frequency_cm-1": 108, "symmetry": "A′", "area_percent_of_strongest": 2, "kinetic_energy_and_motion": "Ba 66%, Sn 31%"}, {"frequency_cm-1": 154, "symmetry": "A′", "area_percent_of_strongest": 35, "kinetic_energy_and_motion": "S 83%, Sn 17%"}, {"frequency_cm-1": 169, "symmetry": "A″", "area_percent_of_strongest": 29, "kinetic_energy_and_motion": "S 81%, Sn 18%; stretches Sn–S"}, {"frequency_cm-1": 183, "symmetry": "A″", "area_percent_of_strongest": 100, "kinetic_energy_and_motion": "S 82%, Sn 18%; stretches Sn–S"}, {"frequency_cm-1": 194, "symmetry": "A″", "area_percent_of_strongest": 7, "kinetic_energy_and_motion": "S 86%"}, {"frequency_cm-1": 200, "symmetry": "A′", "area_percent_of_strongest": 8, "kinetic_energy_and_motion": "S 86%"}, {"frequency_cm-1": 204, "symmetry": "A″", "area_percent_of_strongest": 11, "kinetic_energy_and_motion": "S 92%; stretches Sn–S"}, {"frequency_cm-1": 208, "symmetry": "A′", "area_percent_of_strongest": 10, "kinetic_energy_and_motion": "S 78%, Sn 21%; stretches Sn–S"}, {"frequency_cm-1": 217, "symmetry": "A′", "area_percent_of_strongest": 19, "kinetic_energy_and_motion": "S 79%, Sn 18%"}, {"frequency_cm-1": 230, "symmetry": "A′", "area_percent_of_strongest": 26, "kinetic_energy_and_motion": "S 83%, Sn 17%; stretches Sn–S"}, {"frequency_cm-1": 233, "symmetry": "A′", "area_percent_of_strongest": 13, "kinetic_energy_and_motion": "S 90%; stretches Sn–S"}, {"frequency_cm-1": 262, "symmetry": "A′", "area_percent_of_strongest": 10, "kinetic_energy_and_motion": "S 87%; stretches Sn–S"}, {"frequency_cm-1": 318, "symmetry": "A′", "area_percent_of_strongest": 3, "kinetic_energy_and_motion": "S 85%; stretches Sn–S"}], "optical_modes_by_where_symmetry_allows_them": {"Raman and infrared": "14A′ + 7A″"}, "mean_electronic_permittivity": 9.74}, "ground_state": {"method": "r²SCAN+rVV10", "program": "dft", "energy_above_hull_meV_per_atom": 43, "magnetic_order": "none"}, "notes_on_the_results": {"notes": ["Its lines under 50 cm⁻¹ aren't counted among the strongest, in the shares or in the efficiencies. They lie close to the laser's own line, and their areas go nearly as the inverse square of an unsure frequency. As calculated, and in percent of the strongest line above 50 cm⁻¹, the area is 16 at 49 cm⁻¹.", "The line at 50 cm⁻¹ is 73% as strong as the strongest, so the calculation's error could make them change places.", "In the vibration at 183 cm⁻¹, with the largest move of an atom taken as 0.1 Å, the first-order changes of length include −0.10 to +0.10 Å for Sn–S (2.52 to 2.81 Å long, and changing most at 2.62).", "For the three strongest lines above 50 cm⁻¹, the sites with at least 15% of the kinetic energy are: S1 (49%), S2 (18%) and S4 (15%) in the A″ line at 183 cm⁻¹; Sn1 (49%) and Ba (33%) in the A″ line at 50 cm⁻¹; Ba (28%), Sn2 (22%), Sn3 (22%) and Sn1 (18%) in the A″ line at 68 cm⁻¹. An element's sites are numbered in the structure's order.", "With a least direct gap of only 1.02 eV in r²SCAN+rVV10, the Raman strengths are rough, and in our test a gap of 1.2 eV gave ZnO the wrong strongest line. They grow fast as a gap narrows, so any error in the gap shows in them, and a laser of 2.33 eV that is near the real gap, or above it, gives other strengths, by resonance.", "Polar modes are given at their transverse frequencies, with only the Raman area that is scattered within about 15 cm⁻¹ of those. Their longitudinal and oblique waves scatter at other frequencies, up to 326 cm⁻¹, and are left out of the lines, the total and the shares.", "The remaining notes are on the crystal's structure and ground state.", "At its size, the gap in r²SCAN+rVV10 is typically 20 to 40% too narrow, by our tests, and can be under half the real one."]}, "run_times": {"this_property": ["r²SCAN+rVV10 finite-difference Γ-point phonons with their ground state (8 atoms, 100 k-points): 3.2 min on 16 vCPUs (Intel Xeon).", "r²SCAN DFPT permittivity and Born charges with their ground state (8 atoms, 100 k-points, 440-point k-mesh for the density and further k-points of its own for the field's response): 5.1 min on 4 vCPUs (Intel Xeon Platinum 8488C).", "r²SCAN DFPT Raman tensors and χ⁽²⁾ with their ground state (8 atoms, 60 k-points, 528-point k-mesh for the density and further k-points of its own for the field's response): 13 min on 16 vCPUs (Intel Xeon).", "Together these used 4.6 vCPU-hours."]}}